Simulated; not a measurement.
{"formula": "Ba2Pt4AuSn3", "space_group": "P-4m2", "property": "Bader charges", "method": {"name": "r²SCAN, with Bader's analysis of the density", "program": "our DFT code", "known_error": "In our tests on over 100 crystals, our DFT code's and VASP's mean charges of an element differed by 0.01 e in the median, and by about 0.3 e at most, in perchlorates, where our DFT code's match a calculation with all the electrons."}, "notes": ["Sites are numbered by element in the order of the structure's list, and are given only where an element's atoms differ by 0.05 e or more.", "A Bader charge is not an oxidation state: in a salt it's usually smaller, and in an alloy it also counts how the atoms share the space.", "Our own script averages the atoms' charges, and gives any maximum of the density on a bond between two like atoms of a non-metal or metalloid to those atoms.", "Electrons between the atoms, as in an electride, count as an atom's unless the density has a maximum there.", "The values leave out spin–orbit coupling."], "values": {"mean_charges_e": {"Ba": 1.35, "Pt": -1.01, "Au": -0.39, "Sn": 0.58}, "charges_of_unlike_sites_e": {"Sn1": 0.49, "Sn2": 0.63}, "mean_basin_volumes_Å3": {"Ba": 25.1, "Pt": 26.0, "Au": 23.1, "Sn": 20.7}}, "structure": {"cell": {"a": 4.754, "c": 10.607}, "sites": [["Ba", "2g", 0, 0.5, 0.2539], ["Pt", "1a", 0, 0, 0], ["Pt", "1b", 0.5, 0.5, 0], ["Pt", "2g", 0, 0.5, 0.6311], ["Au", "1c", 0.5, 0.5, 0.5], ["Sn", "1d", 0, 0, 0.5], ["Sn", "2g", 0, 0.5, 0.8815]], "relaxed_in": "r²SCAN", "starting_structure": "a calculated one from the Alexandria database"}, "ground_state": {"method": "r²SCAN", "program": "our DFT code", "energy_above_hull_meV_per_atom": 41, "magnetic_order": "none"}, "run_times": {"this_property": ["Our DFT code, r²SCAN single point with Bader charges (10 atoms, 384 k-points): 49 s on 4 vCPUs (AMD EPYC)."]}}